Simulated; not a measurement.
{"formula": "Gd4Hf3O12", "space_group": "P-1", "property": "relaxed structure and formation energy", "method": {"name": "r²SCAN", "program": "dft", "known_error": "On oxides and halides in our tests, it missed measured formation enthalpies by 0.07 eV per atom and volumes by 1% on average. Its competing phases and elements may have used one too. Put on one zero, their energies agreed within 0.13 meV per atom in nine of ten, but about one magnetic run in fifty ended in another state."}, "notes": ["A learned potential took the relaxation's first steps, and DFT finished it. No distortion of lower symmetry was looked for, except any that an order of spins or orbitals brings, so the crystal may be unstable against one.", "The values with spin–orbit coupling rest on a further run, with no atom moved and the spins started along c. All the others leave it out.", "The hull is built from a list of measured and predicted phases of these elements, in the same method. Most of those were relaxed by a learned potential and then loosely by DFT, which in a few left the potential's cell as it was.", "In our tests the cohesive energies of 22 transition metals missed by 0.4 eV per atom on average, and a compound carries its elements' errors in proportion.", "A label such as Gd1 counts that element's sites, in the structure's order.", "The formation energy is relative to ferromagnetic hcp Gd, hcp Hf and O₂ molecules.", "The gap in r²SCAN is typically 20 to 30% too narrow, by our tests.", "r²SCAN can choose the wrong magnetic order, or give one to a crystal that really has none."], "caution": "Some of these results are doubtful; see the notes after them.", "values": {"formation_energy_eV_per_atom": -3.782, "energy_above_hull_meV_per_atom": 15, "cohesive_energy_eV_per_atom": 7.43, "band_gap_eV": 4.55, "gap_is_direct": false, "least_direct_gap_eV": 4.65, "density_g_per_cm3": 8.83, "volume_Å3_per_atom": 13.43, "magnetic_order": "antiferromagnetic", "kind_of_order_is_decided_in_this_method": false, "net_moment_μB_per_formula_unit": 0.0, "formation_energy_with_spin_orbit_eV_per_atom": -3.78, "band_gap_with_spin_orbit_eV": 4.53, "dimensions_of_bonding": 3, "is_polar": false, "nearest_neighbours_Å": {"Hf–O": 2.06, "Gd–O": 2.21}, "neighbours": {"Gd1, Gd2, Gd3 and Gd4": "7 O at 2.21 to 2.64 Å", "Hf1": "7 O at 2.06 to 2.48 Å", "Hf2 and Hf3": "6 O at 2.06 to 2.19 Å", "O1, O8, O9 and O10": "2 Hf at 2.07 to 2.21 Å and 2 Gd at 2.24 to 2.59 Å", "O2, O3, O4, O7 and O11": "1 Hf at 2.06 to 2.17 Å and 3 Gd at 2.21 to 2.46 Å", "O5": "2 Hf at 2.08 and 2.48 Å and 2 Gd at 2.27 and 2.29 Å", "O6": "2 Hf at 2.09 and 2.17 Å (142° apart) and 2 Gd at 2.40 and 2.64 Å", "O12": "2 Hf at 2.06 and 2.10 Å (143° apart) and 1 Gd at 2.34 Å"}, "shortest_distances_of_other_pairs_Å": {"Hf–Hf": 3.41, "Gd–Hf": 3.49, "Gd–Gd": 3.53}, "lowest_mixture_of_other_formulas": [{"formula": "Gd2Hf2O7", "space_group": "Fd-3m", "share_of_atoms": 0.868, "formation_energy_eV_per_atom": -3.799, "structure_is_from": "the Materials Project"}, {"formula": "Gd2O3", "space_group": "Ia-3", "share_of_atoms": 0.132, "formation_energy_eV_per_atom": -3.722, "structure_is_from": "the Materials Project"}], "energy_above_that_mixture_meV_per_atom": 6}, "structure": {"cell": {"a": 6.396, "b": 6.508, "c": 12.81, "alpha": 99.17, "beta": 99.05, "gamma": 99.33}, "sites": [["Gd", "2i", 0.1164, 0.1319, 0.4005], ["Gd", "2i", 0.1909, 0.3876, 0.6822], ["Gd", "2i", 0.2071, 0.3903, 0.1811], ["Gd", "2i", 0.3561, 0.6975, 0.9493], ["Hf", "2i", 0.107, 0.1411, 0.9046], ["Hf", "2i", 0.3523, 0.669, 0.4485], ["Hf", "2i", 0.4898, 0.9923, 0.7463], ["O", "2i", 0.0612, 0.8363, 0.9618], ["O", "2i", 0.0661, 0.4095, 0.8435], ["O", "2i", 0.0943, 0.817, 0.4622], ["O", "2i", 0.0987, 0.4374, 0.3442], ["O", "2i", 0.1794, 0.0536, 0.7197], ["O", "2i", 0.1885, 0.0293, 0.2036], ["O", "2i", 0.3118, 0.3964, 0.0249], ["O", "2i", 0.3311, 0.4222, 0.533], ["O", "2i", 0.4197, 0.0736, 0.9034], ["O", "2i", 0.4294, 0.7059, 0.2974], ["O", "2i", 0.4275, 0.6852, 0.7784], ["O", "2i", 0.4832, 0.1213, 0.4099]], "relaxed_in": "r²SCAN", "before_relaxation": {"source": "a guess, made by putting other elements into another crystal's structure, and relaxing or resizing it with learned potentials", "space_group": "P-1", "cell": {"a": 6.379, "b": 6.479, "c": 12.823, "alpha": 99.16, "beta": 99.28, "gamma": 99.25}, "sites": [["Gd", "2i", 0.1163, 0.1328, 0.4016], ["Gd", "2i", 0.1918, 0.3876, 0.6821], ["Gd", "2i", 0.2068, 0.3903, 0.1816], ["Gd", "2i", 0.3573, 0.6982, 0.9491], ["Hf", "2i", 0.1054, 0.1425, 0.9058], ["Hf", "2i", 0.3526, 0.6692, 0.4487], ["Hf", "2i", 0.49, 0.9926, 0.7457], ["O", "2i", 0.0613, 0.8364, 0.9626], ["O", "2i", 0.0675, 0.4089, 0.8433], ["O", "2i", 0.0947, 0.8159, 0.4626], ["O", "2i", 0.0988, 0.4382, 0.3447], ["O", "2i", 0.1812, 0.0513, 0.7168], ["O", "2i", 0.1871, 0.027, 0.2028], ["O", "2i", 0.3106, 0.3983, 0.0255], ["O", "2i", 0.3324, 0.4233, 0.5334], ["O", "2i", 0.4172, 0.0744, 0.9024], ["O", "2i", 0.4277, 0.706, 0.2974], ["O", "2i", 0.4295, 0.6862, 0.7783], ["O", "2i", 0.4837, 0.1211, 0.4097]]}}, "notes_on_the_results": {"notes": ["Through its 7 O, Gd1 shares edges with 4 Gd and 4 Hf, and corners with 1 Gd and 3 Hf. Through their 7 O, Gd2 to Gd4 each share edges with 5 Gd and 4 Hf, and corners with 1 Gd and 2 Hf. Through its 7 O, Hf1 shares edges with 7 Gd and 2 Hf, and corners with 2 Gd and 1 Hf. Through its 6 O, Hf2 shares edges with 5 Gd and 1 Hf, and corners with 3 Gd and 2 Hf (Hf–O–Hf 123 to 143°). Through its 6 O, Hf3 shares edges with 4 Gd and 1 Hf, and corners with 4 Gd and 3 Hf (Hf–O–Hf 123 to 143°).", "The crystal lies 15 meV per atom above another structure of this formula, one built by analogy with a form of Y₄Zr₃O₁₂, in space group P-1 too but with its atoms arranged differently. That structure has a formation energy of −3.797 eV per atom and 13.6 Å³ per atom, and is listed with 19 atoms in its primitive cell. On its own mesh of k-points, that structure's gap is 4.8 eV in r²SCAN (a full calculation may find another magnetic order, and a gap that differs by about 1 eV).", "The relaxed crystal is itself among the listed phases, one built by analogy with a form of Lu₄Hf₃O₁₂.", "The magnetic order is undecided, since the lowest states are too close to rank with confidence.", "The band gap is indirect, from the zone-boundary point k = (0, 0.5, −0.5) to Γ. The least direct gap lies at Γ. Here k is in the reciprocal axes of the conventional cell."]}, "run_times": {"relaxation_and_ground_state": ["The learned potential PET-OMat, first guess at the structure, which DFT may not use (38 atoms): 17 s on 4 vCPUs (AMD EPYC).", "r²SCAN single point, 57 runs (spin-polarised): from 17 s (38 atoms, 24 k-points, light settings) to 3.0 min (38 atoms, 100 k-points) on 16 vCPUs, summing to 42 min.", "r²SCAN relaxation (38 atoms, 24 k-points, spin-polarised, 6 steps): 62 s on 16 vCPUs (AMD EPYC).", "r²SCAN single point with band energies, 3 runs (38 atoms, spin-polarised): from 45 s (18 k-points, bands at 12 k-points) to 4.4 min (100 k-points, bands at 107 k-points) on 16 vCPUs, summing to 8.6 min.", "r²SCAN+SOC single point with band energies (38 atoms, 18 k-points, bands at 12 k-points): 22 min on 16 vCPUs (AMD EPYC).", "Together these used 20 vCPU-hours."]}}